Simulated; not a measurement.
{"formula": "AgSbSe2", "space_group": "Cm", "property": "relaxed structure and formation energy", "method": {"name": "r²SCAN+rVV10", "program": "dft"}, "notes": ["DFT took every step of the relaxation. No distortion of lower symmetry was looked for, except any that an order of spins or orbitals brings, so the crystal may be unstable against one.", "The values with spin–orbit coupling rest on a further run, with no atom moved. All the others leave it out.", "The hull is built from a list of measured and predicted phases of these elements, in the same method. Most of those were relaxed by a learned potential and then loosely by DFT, which in a few left the potential's cell as it was.", "In our tests the cohesive energies of 22 transition metals missed by 0.4 eV per atom on average, and a compound carries its elements' errors in proportion.", "A label such as Se1 counts that element's sites, in the structure's order.", "The formation energy is relative to fcc Ag, rhombohedral Sb and trigonal Se.", "r²SCAN+rVV10 puts Cu's and Ag's filled d levels too high, so such a compound's gap is typically 0.6 to 1.1 eV too narrow, and can close."], "caution": "Some of these results are doubtful; see the notes after them.", "values": {"formation_energy_eV_per_atom": -0.199, "energy_above_hull_meV_per_atom": 32, "cohesive_energy_eV_per_atom": 3.04, "band_gap_eV": 0.0, "states_at_fermi_level_per_eV_per_atom": 0.02, "unenhanced_sommerfeld_coefficient_mJ_per_K2_per_mol_of_atoms": 0.05, "density_g_per_cm3": 6.59, "volume_Å3_per_atom": 24.41, "magnetic_order": "none", "formation_energy_with_spin_orbit_eV_per_atom": -0.194, "band_gap_with_spin_orbit_eV": 0.0, "states_at_fermi_level_with_spin_orbit_per_eV_per_atom": 0.02, "dimensions_of_bonding": 3, "is_polar": true, "nearest_neighbours_Å": {"Sb–Se": 2.53, "Ag–Se": 2.7}, "neighbours": {"Ag": "6 Se (5 at 2.70 to 2.93 and 1 at 3.34 Å) [AgSe₆ octahedron, uneven bonds, angles 79 to 100°]", "Sb": "5 Se at 2.53 to 2.98 Å [SbSe₅ square pyramid; 1 more Se at 3.52 Å]", "Se1": "1 Sb at 2.53 Å and 4 Ag (1 at 2.84, 2 at 2.87 and 1 at 2.93 Å)", "Se2": "2 Ag at 2.70 and 3.34 Å and 4 Sb (1 at 2.76, 2 at 2.86 and 1 at 2.98 Å)"}, "lowest_mixture_of_other_formulas": [{"formula": "Sb2Se3", "space_group": "Pnma", "share_of_atoms": 0.625, "formation_energy_eV_per_atom": -0.289, "structure_is_from": "the Materials Project"}, {"formula": "Ag2Se", "space_group": "P2_12_12_1", "share_of_atoms": 0.375, "formation_energy_eV_per_atom": -0.125, "structure_is_from": "the Materials Project"}], "energy_above_that_mixture_meV_per_atom": 28}, "measured": ["Measured on AgSbSe2 (Fm-3m): band gap 0.58 eV (298 K).", "Measured on AgSbSe2 (halite, Fm-3m): density 6.6 g/cm³.", "Measured on AgSbSe2 (Fm-3m): formation enthalpy -91 kJ/mol, or -0.236 eV/atom (298 K, EMF).", "Measured on AgSbSe2 (Fm-3m): formation enthalpy -91 kJ/mol (298 K, EMF)."], "structure": {"cell": {"a": 5.693, "b": 5.677, "c": 6.043, "beta": 90.83}, "sites": [["Ag", "2a", 0, 0, 0], ["Sb", "2a", 0.4993, 0, 0.4916], ["Se", "2a", 0.4933, 0, 0.0736], ["Se", "2a", 0.9808, 0, 0.5526]], "relaxed_in": "r²SCAN+rVV10", "before_relaxation": {"source": "a calculated one from the Open Quantum Materials Database", "space_group": "Cc", "cell": {"a": 13.542, "b": 5.705, "c": 5.718, "beta": 114.2}, "sites": [["Ag", "4a", 0, 0.2437, 0], ["Sb", "4a", 0.2464, 0.2519, 0.7387], ["Se", "4a", 0.0393, 0.2531, 0.5394], ["Se", "4a", 0.2803, 0.25, 0.2811]]}}, "notes_on_the_results": {"notes": ["The states at the Fermi level are averaged over about 0.1 eV. Its bands overlap so little that this average may be what gives it most of them, so they and the Sommerfeld coefficient are only rough.", "The crystal's relaxation began in space group Cc with 8 atoms in the primitive cell, and ended within 0.03 Å of the higher symmetry of space group Cm.", "Through its 6 Se, Ag shares edges with 4 Ag and 4 Sb, and corners with 6 Ag (Ag–Se–Ag 162 to 176°) and 4 Sb. Through its 5 Se, Sb shares edges with 4 Ag and 4 Sb, and corners with 4 Ag and 4 Sb (Sb–Se–Sb 165°).", "The crystal lies 32 meV per atom above another structure of this formula, one built by analogy in space group C2/c. That structure has a formation energy of −0.231 eV per atom and 25.4 Å³ per atom, and is listed with 16 atoms in its primitive cell. On its own mesh of k-points, that structure's gap is 1.0 eV in r²SCAN+rVV10.", "No moments survive from a start with parallel spins.", "Any gap is under 0.05 eV, as the valence and conduction bands touch or nearly do.", "With spin–orbit coupling it has no gap, as the valence and conduction bands overlap by at least 0.04 eV. Without it there is none, as they overlap by at least 0.02 eV. The two overlaps come from different k-points, so a change in them needn't all be the coupling's."], "on_the_method": {"known_error": "On compounds with a large volume per atom in our tests, it missed measured formation enthalpies by 0.06 eV per atom and volumes by 1.7% on average. Its competing phases and elements may have used any of our builds. Put on one zero, their energies agreed within 0.13 meV per atom in nine of ten, but about one magnetic run in fifty ended in another state."}}, "run_times": {"relaxation_and_ground_state": ["The learned potential PET-MAD, first guess at the structure, which DFT may not use (8 atoms): 10 s on 4 vCPUs (AMD EPYC).", "r²SCAN+rVV10 single point, 8 runs: from 11 s (4 atoms, 108 k-points, light settings) to 50 s (4 atoms, 512 k-points) on 4 vCPUs (Intel Xeon), summing to 3.4 min.", "r²SCAN+rVV10 single point, 3 runs (8 atoms, 256 k-points): 7 to 12 s each on 16 vCPUs, summing to 30 s.", "r²SCAN+rVV10 relaxation, 6 runs: from 10 s (8 atoms, 200 k-points, 2 steps) to 36 s (8 atoms, 200 k-points, 10 steps) on 16 vCPUs (Intel Xeon), summing to 2.4 min.", "r²SCAN+rVV10 relaxation, 2 runs: 37 s (4 atoms, 192 k-points, 7 steps) and 39 s (8 atoms, 48 k-points, 8 steps) on 4 vCPUs (Intel Xeon).", "r²SCAN+rVV10 single point with band energies, 2 runs (4 atoms, 216 k-points): 9 s (bands at 340 k-points) and 32 s (bands at 1,994 k-points) on 16 vCPUs.", "r²SCAN+rVV10 single point with band energies, 2 runs (4 atoms, 216 k-points): 14 s (bands at 58 k-points) and 18 s (bands at 30 k-points) on 4 vCPUs (Intel Xeon).", "r²SCAN+rVV10 single point with density of states (4 atoms, 1,372 k-points): 25 s on 16 vCPUs (Intel Xeon).", "r²SCAN+rVV10+SOC single point with density of states (4 atoms, 1,372 k-points): 1.8 min on 16 vCPUs (Intel Xeon).", "r²SCAN+rVV10+SOC single point with band energies (4 atoms, 1,372 k-points, bands at 14 k-points): 31 s on 16 vCPUs (Intel Xeon).", "Together these used 2.0 vCPU-hours."]}}